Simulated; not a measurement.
{"formula": "La4TiSn8", "space_group": "Pmm2", "property": "electric field gradients and quadrupole couplings", "method": {"name": "r²SCAN", "program": "dft", "known_error": "In our tests on 74 crystals, none a known magnet or with a U, 83 quadrupole couplings lay typically 10% from the measured ones, but small ones can be far off, and in four salts with nearly degenerate d orbitals Fe's Mössbauer splittings were mostly 1.6 to 3 times too large."}, "notes": ["The gradients are for atoms at rest. Vzz is the tensor's principal value of largest size. A coupling is the size of eQVzz/h, for the isotope's tabulated quadrupole moment Q (Stone, IAEA, INDC(NDS)-0833, 2021). A site's number counts its element's sites in the structure's order.", "Spin–orbit coupling is left out, which can move the gradients at and beside Sn. In our tests it moved some heavy elements' by next to nothing, and Bi's in Bi₂Se₃ by over half.", "The gradients are those of the magnetic state, whose order, uneven filling of the orbitals or slight distortion can give a site a gradient or an asymmetry that the structure's symmetry forbids. Where it makes a site's atoms differ, the largest is given. An NQR line leaves out the hyperfine field of that order, which would split it.", "The remaining notes are on the crystal's structure and ground state.", "r²SCAN can give a metal moments that are too large, or that the real one lacks, and can choose the wrong order."], "caution": "Some of these results are doubtful; see the notes after them.", "values": {"sites": {"La1": {"Vzz_1e21_V_per_m2": -3.59, "asymmetry": 0.26, "Vzz_axis": "along a", "isotope": "139La", "quadrupole_coupling_size_MHz": 17.9, "highest_NQR_line_MHz": 3.81}, "La2": {"Vzz_1e21_V_per_m2": -3.14, "asymmetry": 0.27, "Vzz_axis": "along a", "isotope": "139La", "quadrupole_coupling_size_MHz": 15.6, "highest_NQR_line_MHz": 3.33}, "La3": {"Vzz_1e21_V_per_m2": -2.53, "asymmetry": 0.34, "Vzz_axis": "along a", "isotope": "139La", "quadrupole_coupling_size_MHz": 12.6, "highest_NQR_line_MHz": 2.67}, "La4": {"Vzz_1e21_V_per_m2": 5.45, "asymmetry": 0.42, "Vzz_axis": "along c", "isotope": "139La", "quadrupole_coupling_size_MHz": 27.2, "highest_NQR_line_MHz": 5.71}, "Ti": {"Vzz_1e21_V_per_m2": 0.62, "asymmetry": 0.97, "isotope": "49Ti", "quadrupole_coupling_size_MHz": 3.73, "highest_NQR_line_MHz": 0.719}, "Sn1": {"Vzz_1e21_V_per_m2": -20.1, "asymmetry": 0.06}, "Sn2": {"Vzz_1e21_V_per_m2": 8.26, "asymmetry": 0.04}, "Sn3": {"Vzz_1e21_V_per_m2": -18.8, "asymmetry": 0.6}, "Sn4": {"Vzz_1e21_V_per_m2": 26.0, "asymmetry": 0.3}, "Sn5": {"Vzz_1e21_V_per_m2": -22.9, "asymmetry": 0.52}, "Sn6": {"Vzz_1e21_V_per_m2": 28.4, "asymmetry": 0.38}, "Sn7": {"Vzz_1e21_V_per_m2": -15.9, "asymmetry": 0.62}, "Sn8": {"Vzz_1e21_V_per_m2": -21.8, "asymmetry": 0.06}}}, "structure": {"cell": {"a": 4.493, "b": 4.68, "c": 18.03}, "sites": [["La", "1a", 0, 0, 0], ["La", "1b", 0, 0.5, 0.4855], ["La", "1c", 0.5, 0, 0.2007], ["La", "1d", 0.5, 0.5, 0.7006], ["Ti", "1a", 0, 0, 0.7798], ["Sn", "1a", 0, 0, 0.3473], ["Sn", "1a", 0, 0, 0.6298], ["Sn", "1b", 0, 0.5, 0.1558], ["Sn", "1b", 0, 0.5, 0.8612], ["Sn", "1c", 0.5, 0, 0.5236], ["Sn", "1c", 0.5, 0, 0.8663], ["Sn", "1d", 0.5, 0.5, 0.0485], ["Sn", "1d", 0.5, 0.5, 0.3395]], "relaxed_in": "r²SCAN", "starting_structure": "a calculated one from the Alexandria database"}, "ground_state": {"method": "r²SCAN", "program": "dft", "energy_above_hull_meV_per_atom": 77, "magnetic_order": "antiferromagnetic", "kind_of_order_is_decided_in_this_method": false}, "notes_on_the_results": {"notes": ["At Ti, Sn1, Sn2, Sn3, Sn4, Sn5, Sn6, Sn7 and Sn8, a coarser mesh of k-points may change the gradient by up to a quarter, or by 0.04 × 10²¹ V/m² where it is small.", "Where the asymmetry is near 1, Vzz's sign and axis say little.", "The remaining notes are on the crystal's structure and ground state.", "The magnetic order is undecided, since the lowest states are too close to rank with confidence."]}, "run_times": {"this_property": ["r²SCAN single point with electric field gradients, 2 runs (26 atoms, spin-polarised): 2.6 min (80 k-points) and 8.1 min (128 k-points) on 16 vCPUs."]}}